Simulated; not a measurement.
{"formula": "Ti5Pt", "space_group": "Cmmm", "property": "electric field gradients and quadrupole couplings", "method": {"name": "r²SCAN", "program": "dft", "known_error": "These runs use the DFT code's usual PAW data, as the ground state did."}, "notes": ["The gradients are for atoms at rest. Vzz is the tensor's principal value of largest size. A coupling is the size of eQVzz/h, for the isotope's tabulated quadrupole moment Q (Stone, IAEA, INDC(NDS)-0833, 2021). A site's number counts its element's sites in the structure's order.", "Spin–orbit coupling is left out, which can move the gradients at and beside Pt. In our tests it moved some heavy elements' by next to nothing, and Bi's in Bi₂Se₃ by over half.", "We haven't compared a gradient at Pt with measurement, so the known error doesn't cover it.", "The gradients are those of the magnetic state, whose order, uneven filling of the orbitals or slight distortion can give a site a gradient or an asymmetry that the structure's symmetry forbids. Where it makes a site's atoms differ, the largest is given. An NQR line leaves out the hyperfine field of that order, which would split it."], "caution": "Some of these results are doubtful; see the notes after them.", "structure": {"cell": {"a": 4.392, "b": 13.716, "c": 3.299}, "sites": [["Ti", "2a", 0, 0, 0], ["Ti", "4i", 0, 0.34, 0], ["Ti", "4j", 0, 0.1725, 0.5], ["Pt", "2c", 0.5, 0, 0.5]], "relaxed_in": "r²SCAN", "starting_structure": "a calculated one from the Alexandria database"}, "values": {"sites": {"Ti1": {"Vzz_1e21_V_per_m2": 1.15, "asymmetry": 0.6, "isotope": "49Ti", "quadrupole_coupling_size_MHz": 6.87, "highest_NQR_line_MHz": 1.42}, "Ti2": {"Vzz_1e21_V_per_m2": 1.7, "asymmetry": 0.58, "isotope": "49Ti", "quadrupole_coupling_size_MHz": 10.1, "highest_NQR_line_MHz": 2.1}, "Ti3": {"Vzz_1e21_V_per_m2": -1.58, "asymmetry": 0.94, "isotope": "49Ti", "quadrupole_coupling_size_MHz": 9.46, "highest_NQR_line_MHz": 1.84}, "Pt": {"Vzz_1e21_V_per_m2": 28.0, "asymmetry": 0.1, "Vzz_axis": "along c"}}}, "ground_state": {"method": "r²SCAN", "program": "dft", "energy_above_hull_meV_per_atom": 80, "magnetic_order": "antiferromagnetic"}, "notes_on_the_results": {"notes": ["By Löwdin's projections in the DFT code, Pt's d orbitals hold 8.90 electrons, and dxy + dx²−y² − (dxz + dyz)/2 − dz² is −0.04, with z along the axis of Vzz. These counts move charge from anions to cations, so they compare only between sites with like neighbours, and to about 0.03 electron. A positive imbalance makes Vzz more positive, but uneven p orbitals, which aren't counted, often outweigh it.", "The gradient at Pt is what is left of large parts that cancel.", "At Ti1, Ti2 and Ti3, a coarser mesh of k-points may change the gradient by up to a quarter, or by 0.04 × 10²¹ V/m² where it is small.", "Where the asymmetry is near 1, Vzz's sign and axis say little.", "The remaining notes are on the crystal's structure and ground state.", "Only some starts reach its moments, and DFT often gives such a metal moments that the real one lacks, so this one's may not be real."]}, "run_times": {"this_property": ["r²SCAN single point with electric field gradients (12 atoms, 960 k-points, spin-polarised): 67 s on 16 vCPUs (Intel Xeon).", "r²SCAN single point with electric field gradients on a coarser k-mesh as a check (12 atoms, 480 k-points, spin-polarised): 3.9 min on 4 vCPUs (Intel Xeon).", "r²SCAN single point (12 atoms, 480 k-points, spin-polarised): 33 s on 16 vCPUs (AMD EPYC).", "Together these used 42 vCPU-minutes."]}}